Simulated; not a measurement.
{"material": "amorphous SiO₂/largely crystalline HfO₂ with an oxide layer of 75% Li and 25% Ba", "family": "dipole layers between amorphous silica and largely crystalline hafnia", "design": {"dopant": "Li", "codopant": "Ba", "share": 25}, "added_cations_1e14_per_cm2": {"Ba": 1.81, "Li": 5.44}, "method": "Learned potentials made this structure. NEP89 quenched the two films, and PET-MAD relaxed them, and then, with every mass set to 25 u, melted the middle of the stack at 5000 K, held it at 3200 K for 4.5 ps, cooled it to 1400 K in 9 ps and then to 100 K, and relaxed it. r²SCAN at 500 eV (PAW, Γ point, dipole correction) then relaxed it for up to 12 steps, towards 0.12 eV/Å. Atoms tagged 0 stayed where the potentials put them, and those tagged 2 moved as one body. The undoped stacks' and crystalline oxides' values were calculated beforehand in the DFT code, with the same PAW files. A threshold shift is the vacuum step of a blank, which is the same stack with a layer of HfO₂, less this stack's.", "check_against_measurements": "This method missed its check: for six elements, differences between mean shifts were 0.32 V off, where 0.25 was allowed and predicting no change gives 0.44. That supports a large change's direction, and not its size. The other quantities are unchecked. No measured shift was compared for Ba. No measured shift was compared for Li.", "limits": "There is no silicon channel, gate metal or fixed charge, and the layer was put at the interface by hand. The potentials have no explicit long-range electrostatics. PET-MAD's energies favour large dipoles more than r²SCAN's do, so it probably exaggerates differences between layers. The slab's free faces can set its gap. The melt's height is fixed by an assumed volume for each oxide, which the added thickness mostly repeats.", "note": "This is one small glass. Its step scatters from glass to glass by 0.6 to 1.2 V, depending on the layer, so only the mean of many is a prediction. A state's shares are as the DFT code divides it among the atoms, and another division would give other shares.", "zero_of_the_shifts": "The blank only adds HfO₂ to HfO₂, which should shift nothing, yet its vacuum step lies 0.26 ± 0.05 V from that of the stack with no layer, for an unknown cause. So the zero of these shifts is unsure by about that much, and those from the blank were mostly more negative than the measured ones.", "threshold_shift_of_all_cells_V": {"mean": -1.077, "standard_error": 0.077, "cells": 126, "mean_from_the_stack_with_no_layer": -0.805}, "r2SCAN": {"vacuum_step_hafnia_less_silica_eV": -1.558, "slab_gap_eV": 3.616, "highest_filled_state_shares": {"O": 0.94, "Si": 0.04, "Hf": 0.0, "Ba": 0.01, "Li": 0.01}, "lowest_empty_state_shares": {"O": 0.42, "Si": 0.0, "Hf": 0.58, "Ba": 0.0, "Li": 0.0}, "threshold_shift_V": 0.188, "largest_force_left_eV_per_angstrom": 0.118, "dopants": {"Ba": {"effective_coordination_number": 5.77, "oxygen_bond_angstrom": 2.705, "share_of_its_oxygens_on_Si": 1.0, "share_of_its_oxygens_on_Hf": 0.21}, "Li": {"effective_coordination_number": 2.83, "oxygen_bond_angstrom": 1.93, "share_of_its_oxygens_on_Si": 0.94, "share_of_its_oxygens_on_Hf": 0.38}}, "Si_O_Si_bridges": 39, "oxygens_on_one_Si": 18, "O_O_bonds": 0}, "structure_from_the_learned_potentials": {"cell_angstrom": [10.5, 10.5, 28.0], "elements": "O O Si O O O O Si Si O O Si O O O Si O O Si Si Si O O Si O O O Si O O Si Si O O O O O Si Si O O O Si Si O O Si O O Si O O O O O O O O O Si O Si Si O O O O Si Si O O Si Hf O O O Hf Hf O O O Hf O Hf O Hf Hf O O Hf Hf O O O O Hf O O O O Hf Hf O Hf Hf O O O O O O O O O Hf Hf Hf Hf O O O O O Hf O O Hf O O O O Hf O O O Hf Hf O O O Hf O O O Ba Li O O Li O Li Li Li O Li O Ba", "tags": "1000101110101100011011011111001100111011010100010001010111100101000010001122121211112122222221222112121221121122111212221221111111121222112212211111111111111", "positions_angstrom": [[10.433, 9.393, 13.003], [0.514, 7.755, 8.048], [7.578, 5.099, 6.086], [5.448, 2.96, 7.44], [9.776, 1.125, 11.533], [6.96, 9.418, 5.869], [9.847, 4.776, 11.828], [10.075, 0.458, 13.07], [2.672, 0.522, 9.502], [1.35, 4.02, 5.502], [8.294, 5.93, 13.715], [0.034, 3.964, 6.486], [1.274, 1.27, 9.799], [7.816, 9.502, 10.273], [3.249, 5.728, 5.732], [6.077, 6.374, 8.34], [7.47, 6.648, 5.512], [9.704, 5.935, 9.624], [10.195, 1.547, 9.98], [3.808, 7.034, 6.496], [9.325, 4.682, 13.345], [7.675, 4.223, 10.396], [5.039, 7.69, 5.667], [7.794, 10.265, 14.997], [2.639, 4.803, 11.833], [7.071, 0.702, 16.092], [5.913, 0.838, 10.732], [5.2, 7.727, 10.692], [6.71, 7.757, 7.773], [0.316, 5.029, 7.678], [6.506, 10.164, 9.715], [4.561, 0.812, 11.684], [4.504, 6.445, 7.87], [2.979, 3.756, 7.573], [0.682, 1.278, 13.916], [3.264, 0.078, 10.941], [9.985, 3.145, 9.788], [4.164, 3.02, 8.397], [9.228, 4.481, 10.349], [8.281, 3.485, 13.654], [4.05, 3.232, 5.249], [1.87, 6.097, 9.572], [5.555, 2.891, 5.834], [4.094, 3.781, 15.146], [9.461, 0.794, 8.68], [3.743, 1.508, 8.806], [9.966, 0.881, 7.151], [5.256, 9.044, 9.772], [0.534, 10.145, 6.838], [2.902, 4.169, 5.982], [2.411, 9.718, 8.577], [6.126, 6.548, 9.962], [6.595, 4.036, 5.322], [5.892, 7.941, 12.173], [0.008, 2.388, 6.874], [8.669, 4.471, 16.391], [4.82, 10.272, 12.91], [3.771, 7.082, 10.979], [1.369, 7.089, 12.062], [0.559, 6.25, 8.689], [9.084, 4.483, 5.92], [5.418, 8.892, 13.458], [1.488, 8.949, 7.492], [4.774, 3.863, 9.589], [8.576, 0.774, 6.34], [6.12, 1.372, 5.659], [6.996, 5.216, 7.622], [7.029, 0.372, 6.595], [2.352, 6.214, 11.144], [2.605, 8.134, 6.606], [6.599, 0.377, 8.22], [6.583, 7.89, 6.149], [1.265, 3.823, 18.778], [0.388, 5.618, 18.282], [6.651, 5.628, 22.743], [1.732, 0.38, 20.937], [4.58, 3.838, 18.635], [2.843, 9.127, 21.218], [8.857, 9.345, 15.768], [9.509, 3.878, 20.738], [2.825, 0.6, 16.809], [1.495, 1.679, 15.779], [1.969, 6.622, 16.32], [6.875, 0.638, 18.055], [4.208, 2.13, 22.707], [7.225, 4.808, 15.121], [0.256, 0.376, 22.324], [4.262, 0.38, 20.743], [9.457, 2.129, 22.698], [2.846, 2.129, 21.227], [8.093, 5.627, 21.215], [9.456, 5.632, 22.694], [6.652, 9.123, 22.743], [4.036, 7.351, 17.613], [1.4, 2.128, 22.751], [5.507, 0.374, 22.328], [4.259, 3.877, 20.743], [0.34, 8.528, 18.195], [10.453, 0.903, 16.793], [6.978, 3.875, 20.936], [5.612, 7.362, 18.815], [5.506, 7.375, 22.321], [3.577, 5.178, 14.423], [5.507, 3.876, 22.328], [8.094, 2.127, 21.22], [1.149, 3.46, 16.794], [0.438, 2.173, 19.332], [1.729, 3.878, 20.937], [5.708, 5.417, 19.004], [2.799, 9.15, 19.12], [9.506, 7.376, 20.732], [6.979, 0.376, 20.933], [8.552, 0.586, 13.772], [4.285, 8.162, 14.344], [3.736, 0.346, 18.511], [0.254, 3.877, 22.326], [9.048, 8.156, 17.392], [2.843, 5.629, 21.221], [1.398, 5.63, 22.745], [9.51, 0.381, 20.736], [6.774, 9.222, 14.267], [4.257, 7.375, 20.737], [6.651, 2.124, 22.747], [9.941, 0.673, 18.647], [8.336, 9.743, 18.657], [5.381, 1.952, 18.386], [4.041, 6.704, 15.658], [5.647, 3.568, 14.699], [8.251, 1.821, 18.957], [9.773, 7.003, 15.956], [2.981, 2.418, 19.077], [0.254, 7.377, 22.318], [5.46, 9.703, 18.414], [1.726, 7.378, 20.926], [4.209, 9.125, 22.693], [8.093, 9.126, 21.213], [10.498, 5.218, 16.234], [5.953, 6.194, 15.711], [6.977, 7.377, 20.926], [1.4, 9.124, 22.743], [1.908, 7.232, 18.212], [9.458, 9.128, 22.688], [4.207, 5.63, 22.698], [2.812, 5.334, 19.105], [8.881, 7.742, 11.559], [1.81, 5.478, 13.437], [0.191, 4.747, 14.242], [4.098, 4.18, 16.746], [7.871, 2.005, 12.656], [4.213, 2.258, 12.168], [6.6, 3.577, 9.043], [1.677, 8.816, 12.483], [10.049, 8.335, 14.662], [7.396, 7.33, 18.073], [2.614, 2.997, 12.692], [3.016, 2.663, 14.762], [5.308, 4.506, 11.877]]}, "structure_after_r2SCAN": {"cell_angstrom": [10.5, 10.5, 28.0], "elements": "O O Si O O O O Si Si O O Si O O O Si O O Si Si Si O O Si O O O Si O O Si Si O O O O O Si Si O O O Si Si O O Si O O Si O O O O O O O O O Si O Si Si O O O O Si Si O O Si Hf O O O Hf Hf O O O Hf O Hf O Hf Hf O O Hf Hf O O O O Hf O O O O Hf Hf O Hf Hf O O O O O O O O O Hf Hf Hf Hf O O O O O Hf O O Hf O O O O Hf O O O Hf Hf O O O Hf O O O Ba Li O O Li O Li Li Li O Li O Ba", "tags": "1000101110101100011011011111001100111011010100010001010111100101000010001122121211112122222221222112121221121122111212221221111111121222112212211111111111111", "positions_angstrom": [[10.633, 9.6, 12.906], [0.514, 7.755, 8.048], [7.578, 5.099, 6.086], [5.448, 2.96, 7.44], [9.809, 1.288, 11.472], [6.96, 9.418, 5.869], [9.975, 4.729, 11.766], [10.202, 0.645, 12.98], [2.679, 0.523, 9.495], [1.35, 4.02, 5.502], [8.436, 6.012, 13.594], [0.034, 3.964, 6.486], [1.288, 1.291, 9.758], [7.836, 9.582, 10.313], [3.249, 5.728, 5.732], [6.077, 6.374, 8.34], [7.47, 6.648, 5.512], [9.703, 5.966, 9.618], [10.22, 1.617, 9.91], [3.808, 7.034, 6.496], [9.468, 4.741, 13.288], [7.712, 4.216, 10.423], [5.039, 7.69, 5.667], [7.934, 10.428, 14.881], [2.664, 4.902, 11.804], [7.222, 0.881, 15.967], [5.904, 0.918, 10.671], [5.243, 7.781, 10.676], [6.71, 7.757, 7.773], [0.316, 5.029, 7.678], [6.525, 10.21, 9.72], [4.565, 0.903, 11.634], [4.504, 6.445, 7.87], [2.979, 3.756, 7.573], [0.796, 1.525, 13.782], [3.273, 0.082, 10.94], [10.003, 3.201, 9.652], [4.164, 3.02, 8.397], [9.262, 4.499, 10.32], [8.434, 3.56, 13.66], [4.05, 3.232, 5.249], [1.897, 6.115, 9.529], [5.555, 2.891, 5.834], [4.224, 3.999, 15.039], [9.461, 0.794, 8.68], [3.743, 1.508, 8.806], [9.966, 0.881, 7.151], [5.286, 9.088, 9.751], [0.534, 10.145, 6.838], [2.902, 4.169, 5.982], [2.411, 9.718, 8.577], [6.142, 6.575, 9.961], [6.595, 4.036, 5.322], [5.928, 8.041, 12.151], [0.008, 2.388, 6.874], [8.804, 4.724, 16.348], [4.924, 10.435, 12.886], [3.798, 7.164, 10.942], [1.385, 7.208, 11.961], [0.559, 6.25, 8.689], [9.084, 4.483, 5.92], [5.527, 9.051, 13.408], [1.488, 8.949, 7.492], [4.789, 3.891, 9.561], [8.576, 0.774, 6.34], [6.12, 1.372, 5.659], [6.996, 5.216, 7.622], [7.029, 0.372, 6.595], [2.382, 6.294, 11.087], [2.605, 8.134, 6.606], [6.599, 0.377, 8.22], [6.583, 7.89, 6.149], [1.491, 4.069, 18.636], [0.584, 5.854, 18.182], [6.892, 5.893, 22.585], [1.973, 0.645, 20.779], [4.809, 4.086, 18.49], [3.084, 9.392, 21.061], [9.039, 9.554, 15.641], [9.75, 4.143, 20.58], [2.969, 0.858, 16.682], [1.627, 1.919, 15.643], [2.155, 6.836, 16.223], [7.077, 0.867, 17.928], [4.45, 2.395, 22.549], [7.375, 4.959, 15.037], [0.498, 0.641, 22.166], [4.503, 0.646, 20.585], [9.698, 2.394, 22.54], [3.087, 2.394, 21.07], [8.334, 5.892, 21.057], [9.697, 5.897, 22.536], [6.894, 9.388, 22.585], [4.248, 7.6, 17.499], [1.641, 2.393, 22.593], [5.749, 0.639, 22.17], [4.5, 4.142, 20.586], [0.564, 8.766, 18.046], [10.574, 1.153, 16.629], [7.219, 4.14, 20.778], [5.843, 7.622, 18.682], [5.747, 7.64, 22.163], [3.745, 5.388, 14.292], [5.748, 4.141, 22.171], [8.336, 2.392, 21.063], [1.316, 3.689, 16.676], [0.68, 2.411, 19.207], [1.97, 4.143, 20.78], [5.914, 5.673, 18.853], [3.018, 9.424, 18.97], [9.748, 7.641, 20.574], [7.22, 0.641, 20.776], [8.676, 0.734, 13.658], [4.388, 8.372, 14.316], [3.94, 0.608, 18.347], [0.495, 4.142, 22.168], [9.266, 8.396, 17.266], [3.084, 5.894, 21.063], [1.64, 5.895, 22.587], [9.752, 0.646, 20.578], [6.908, 9.369, 14.184], [4.498, 7.64, 20.579], [6.893, 2.389, 22.589], [10.143, 0.956, 18.503], [8.557, 9.987, 18.538], [5.598, 2.204, 18.217], [4.207, 6.883, 15.58], [5.774, 3.724, 14.62], [8.458, 2.081, 18.811], [9.992, 7.245, 15.818], [3.211, 2.672, 18.938], [0.495, 7.642, 22.16], [5.672, 9.944, 18.282], [1.967, 7.643, 20.768], [4.45, 9.39, 22.536], [8.334, 9.391, 21.055], [10.632, 5.442, 16.156], [6.12, 6.371, 15.573], [7.218, 7.642, 20.768], [1.642, 9.389, 22.585], [2.132, 7.486, 18.092], [9.699, 9.393, 22.531], [4.448, 5.895, 22.541], [3.037, 5.581, 18.96], [9.002, 7.851, 11.582], [1.92, 5.634, 13.401], [0.325, 4.873, 14.188], [4.225, 4.443, 16.629], [8.01, 2.151, 12.524], [4.158, 2.348, 12.058], [6.609, 3.585, 9.052], [1.802, 8.979, 12.21], [10.382, 8.635, 14.606], [7.631, 7.55, 17.95], [2.591, 3.127, 12.606], [3.129, 2.903, 14.644], [5.333, 4.574, 11.854]]}, "run_times": ["melt and quench of 2 cells with the learned potential PET-MAD, 64 runs (157 atoms): 1,957 to 4,808 s each on 4 vCPUs (AMD EPYC, Intel Xeon).", "r²SCAN relaxation, 126 runs (157 atoms): 85 to 944 s each on 16 vCPUs (AMD EPYC, Intel Xeon).", "HSE06 single point, 4 runs (157 atoms): 383 to 562 s each on 16 vCPUs (AMD EPYC)."]}